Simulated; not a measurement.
{"formula": "Fe2CoPdN", "space_group": "P4/mmm", "property": "Bader charges", "method": {"name": "r²SCAN, with Bader's analysis of the density", "program": "our DFT code", "known_error": "In our tests on over 100 crystals, our DFT code's and VASP's mean charges of an element differed by 0.01 e in the median, and by about 0.3 e at most, in perchlorates, where our DFT code's match a calculation with all the electrons."}, "notes": ["A Bader charge is not an oxidation state: in a salt it's usually smaller, and in an alloy it also counts how the atoms share the space.", "Our own script averages the atoms' charges, and gives any maximum of the density on a bond between two like atoms of a non-metal or metalloid to those atoms.", "Electrons between the atoms, as in an electride, count as an atom's unless the density has a maximum there.", "The remaining notes are on the crystal's structure and ground state.", "r²SCAN can give a metal moments that are too large, or that the real one lacks, and can choose the wrong order."], "structure": {"cell": {"a": 3.866, "c": 3.761}, "sites": [["Fe", "2e", 0, 0.5, 0.5], ["Co", "1a", 0, 0, 0], ["Pd", "1c", 0.5, 0.5, 0], ["N", "1b", 0, 0, 0.5]], "relaxed_in": "r²SCAN", "starting_structure": "a calculated one from the Open Quantum Materials Database"}, "values": {"mean_charges_e": {"Fe": 0.85, "Co": 0.52, "Pd": -0.72, "N": -1.5}, "mean_basin_volumes_Å3": {"Fe": 9.9, "Co": 10.3, "Pd": 17.6, "N": 8.5}}, "ground_state": {"method": "r²SCAN", "program": "our DFT code", "energy_above_hull_meV_per_atom": 31, "magnetic_order": "ferromagnetic"}, "run_times": {"this_property": ["Our DFT code, r²SCAN single point with Bader charges (5 atoms, 1,458 k-points, spin-polarised): 50 s on 4 vCPUs (AMD EPYC)."]}}